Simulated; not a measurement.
{"formula": "HfCu4Al8", "space_group": "I4/mmm", "property": "plasma frequency and Fermi velocity", "method": {"name": "r²SCAN", "program": "The DFT code and BoltzTraP2 26.3.1", "known_error": "In our tests on 28 metals, its plasma frequencies missed the measured ones by 13% in the median and were mostly too high, most of all in the magnets Fe and FeSn, at 1.7 and 2.6 times the measured."}, "notes": ["BoltzTraP2 interpolated the bands from 714 irreducible k-points. The sums over the Fermi surface are at 300 K, without spin–orbit coupling. The plasma frequency is Drude's, unscreened. All electrons are taken to have one mean free path λ, which isn't calculated. Correlations that make electrons heavier are left out."], "structure": {"cell": {"a": 8.637, "c": 5.016}, "sites": [["Hf", "2a", 0, 0, 0], ["Cu", "8f", 0.25, 0.25, 0.25], ["Al", "8i", 0.3454, 0, 0], ["Al", "8j", 0.2853, 0.5, 0]], "relaxed_in": "r²SCAN", "starting_structure": "a calculated one, made by putting other elements into a structure from the Materials Project or the Crystallography Open Database and relaxing it with the learned potential PET-OMat"}, "values": {"plasma_frequency_eV": 4.14, "rms_fermi_velocity_1e5_m_per_s": 5.82, "resistivity_times_mean_free_path_1e-16_ohm_m2": 17.9, "lowest_plasma_frequency_eV": 3.98, "highest_plasma_frequency_eV": 4.21, "resistivity_times_mean_free_path_along_best_axis_1e-16_ohm_m2": 17.9, "resistivity_times_mean_free_path_along_worst_axis_1e-16_ohm_m2": 18.1}, "ground_state": {"method": "r²SCAN", "program": "dft", "energy_above_hull_meV_per_atom": 48, "magnetic_order": "none"}, "notes_on_the_results": {"notes": ["The plasma frequency is 4.21 eV in the ab plane and 3.98 along c, with a root mean square of 4.14. On their own k-mesh, these sums have 0.28 states per eV and atom at the Fermi level.", "The resistivity times λ is 17.9 × 10⁻¹⁶ Ω m² in the ab plane and 18.1 along c, with a harmonic mean of 17.9."]}, "run_times": {"this_property": ["r²SCAN single point with band energies (13 atoms, 256 k-points, bands at 51 k-points): 17 s on 4 vCPUs (AMD EPYC).", "r²SCAN single point with band energies, 6 runs (13 atoms, 256 k-points): from 10 s (bands at 120 k-points) to 21 s (bands at 714 k-points) on 16 vCPUs (AMD EPYC), summing to 85 s.", "BoltzTraP2, band interpolation and Boltzmann transport, 4 runs (13 atoms): from 6 s (9 bands, 51 irreducible k-points) to 9 s (9 bands, 714 irreducible k-points) on 4 vCPUs (AMD EPYC), summing to 27 s.", "Together these used 26 vCPU-minutes."]}}